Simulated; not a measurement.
{"formula": "CaPt2Si3", "space_group": "C2/m", "property": "plasma frequency and Fermi velocity", "method": {"name": "r²SCAN", "program": "The DFT code and BoltzTraP2 26.3.1", "known_error": "In our tests on 28 metals, its plasma frequencies missed the measured ones by 13% in the median and were mostly too high, most of all in the magnets Fe and FeSn, at 1.7 and 2.6 times the measured."}, "notes": ["BoltzTraP2 interpolated the bands from 1602 irreducible k-points. The sums over the Fermi surface are at 300 K, without spin–orbit coupling. The plasma frequency is Drude's, unscreened. All electrons are taken to have one mean free path λ, which isn't calculated. Correlations that make electrons heavier are left out."], "values": {"plasma_frequency_eV": 3.58, "rms_fermi_velocity_1e5_m_per_s": 6.29, "resistivity_times_mean_free_path_1e-16_ohm_m2": 25.8, "lowest_plasma_frequency_eV": 1.6, "highest_plasma_frequency_eV": 5.45, "resistivity_times_mean_free_path_along_best_axis_1e-16_ohm_m2": 11.9, "resistivity_times_mean_free_path_along_worst_axis_1e-16_ohm_m2": 108}, "structure": {"cell": {"a": 16.031, "b": 4.043, "c": 9.677, "beta": 105.35}, "sites": [["Ca", "2a", 0, 0, 0], ["Ca", "4i", 0.1547, 0, 0.7071], ["Pt", "4i", 0.2008, 0, 0.1087], ["Pt", "4i", 0.3515, 0, 0.5582], ["Pt", "4i", 0.4893, 0, 0.236], ["Si", "2d", 0, 0.5, 0.5], ["Si", "4i", 0.0424, 0, 0.3768], ["Si", "4i", 0.2206, 0, 0.37], ["Si", "4i", 0.349, 0, 0.0616], ["Si", "4i", 0.3671, 0, 0.8186]], "relaxed_in": "r²SCAN", "starting_structure": "a calculated one from the Alexandria database"}, "ground_state": {"method": "r²SCAN", "program": "dft", "energy_above_hull_meV_per_atom": 100, "magnetic_order": "none"}, "notes_on_the_results": {"notes": ["The plasma frequency is 5.45 eV along b, 2.48 at 24° from c and 1.60 at 4° from [101], with a root mean square of 3.58. On their own k-mesh, these sums have 0.21 states per eV and atom at the Fermi level.", "The resistivity times λ is 11.9 × 10⁻¹⁶ Ω m² along b, 43.0 at 23° from c and 108 at 4° from [101], with a harmonic mean of 25.8."]}, "run_times": {"this_property": ["r²SCAN single point with band energies, 8 runs (18 atoms, 160 k-points): from 16 s (bands at 82 k-points) to 66 s (bands at 320 k-points) on 16 vCPUs, summing to 5.5 min.", "BoltzTraP2, band interpolation and Boltzmann transport, 4 runs (18 atoms, 7 bands): from 2 s (82 irreducible k-points) to 11 s (1,602 irreducible k-points) on 4 vCPUs (AMD EPYC), summing to 19 s.", "Together these used 89 vCPU-minutes."]}}